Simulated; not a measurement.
{"formula": "Nb3Rh2Pt", "space_group": "P4/mmm", "property": "optical response and colour of a metal", "method": {"name": "r²SCAN", "program": "dft", "known_error": "In our tests on 21 metals, its reflectance near 633 nm missed the measured one by 4 percentage points in the median, but by 19 to 28 in copper, TiN and AuAl₂, and in an earlier test by 38 in VN."}, "notes": ["The spectrum is that of independent particles, without local fields or spin–orbit coupling. The free electrons' damping isn't calculated, but taken as 0.1 eV. The transitions between bands are smeared by 0.1 eV, and their lifetimes, which would smooth peaks and dips, are left out.", "A reflectance is a flat surface's at normal incidence, and the colour is that of its mirror reflection in daylight. They and ε are means over polarisations. The film is free-standing and has that mean ε, and the sunlight is AM1.5G. The sphere is far smaller than the wavelength, and a value for a range is a mean over photon energy.", "The lowest plasmon is taken as the first energy at which ε₁ rises through zero with an ε₂ under 2, or under 5 if that zero is sharp. The strongest peak of energy loss can lie far higher. Over 8 eV ε₁ often grazes zero, so the plasmon can be many eV wide, and another zero could have counted. Its energy hasn't been tested against measurement."], "structure": {"cell": {"a": 2.83, "c": 11.84}, "sites": [["Nb", "1a", 0, 0, 0], ["Nb", "2g", 0, 0, 0.3268], ["Rh", "2h", 0.5, 0.5, 0.1643], ["Pt", "1d", 0.5, 0.5, 0.5]], "relaxed_in": "r²SCAN", "starting_structure": "a calculated one from the Alexandria database"}, "values": {"unscreened_plasma_energy_of_free_electrons_eV": 6.67, "least_unscreened_plasma_energy_over_polarisations_eV": 6.09, "polarisation_of_plasmon_and_onset": "across c", "lowest_plasmon_eV": 12.31, "interband_onset_eV": null, "reflectance_percent": {"450 nm": 58, "550 nm": 64, "633 nm": 63, "650 nm": 63}, "permittivity_at_633_nm": {"ε1": -4.4, "ε2": 36}, "interband_ε2": {"0.5 eV": 57, "0.75 eV": 35, "1 eV": 27, "1.25 eV": 27, "1.5 eV": 29, "2 eV": 35, "3 eV": 19, "5 eV": 13}, "plasmonic_quality_−ε1/ε2_at_633_nm": 0.12, "colour_CIELAB": {"L*": 84, "a*": -2, "b*": 4, "C*": 5}, "sunlight_absorbed_by_an_opaque_piece_percent": 34, "daylight_through_a_10_nm_film_percent": 13, "width_of_hyperbolic_range_eV": 0.0, "absorption_of_a_small_sphere_in_water_um2_per_um3": {"400 to 700 nm": 11, "700 to 1350 nm": 4.4}, "mean_interband_ε2_from_800_to_2500_nm": 32}, "ground_state": {"method": "r²SCAN", "program": "dft", "energy_above_hull_meV_per_atom": 20, "magnetic_order": "none"}, "notes_on_the_results": {"notes": ["The free electrons' plasma energy is 6.67 eV (6.9 across c and 6.1 along c). The plasmon is given for light polarised across c, where the crystal conducts best. That polarisation's ε₁ first rises through zero at 1.38 eV, but with an ε₂ of 34 that is too damped to count as a plasmon. The lowest zero that is sharp, or has little loss, is the plasmon at 12.31 eV.", "Up to 8 eV, the mean ε₂ of the transitions between bands has a local peak of 38 at 1.8 eV. For light polarised across c, the ε₂ of the transitions between bands is already over 1 at 0.3 eV, the lowest energy that is looked at, so no onset is given. A clear window, in which it stays under 1 just above the plasmon, is looked for only where the plasmon lies under 5 eV.", "At 633 nm, by axis, ε is −8.0 + 42i across c and 2.8 + 23i along c. Depending on the polarisation, it reflects 68% across c and 54% along c, a contrast of 14 points.", "The absorption of a small sphere of it in water has no strong, clear peak between 0.5 and 5 eV, but rises to 39 μm² per μm³ by 5 eV. The sphere's plasmon needs ε₁ near −3.5 and a small ε₂.", "From 2.69 eV to 4.63 eV, ε₁ is negative for one polarisation and positive for another, and that is the widest of several such stretches. But to count as hyperbolic it has to be larger in size than ε₂ in both, and no such range is 0.05 eV wide. Within that stretch it comes nearest at 3.52 eV, where ε is −7.0 + 17i across c and 3.6 + 16i along c."]}, "run_times": {"this_property": ["r²SCAN single point with independent-particle optics (6 atoms, 676 k-points, 338-point k-mesh for the optics, 108 bands, k·p interpolation between the k-points): 86 s on 4 vCPUs (AMD EPYC)."]}}